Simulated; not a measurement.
{"step": "CH3CH* → CH2CH* + H*", "face": "W(110)", "about": "Part of a network of reactions for the thermal atomic layer deposition of W on itself. The slab was cut from the crystal at rev-vdW-DF2's lattice (a = 3.172 Å), and is 6.7 Å thick, with its lowest 50% of atoms held. In rev-vdW-DF2's tests of this slab with Cl, CO and an adatom, a finer k-mesh than the energies' moved an energy of adsorption by up to 0.04 eV (2.1%), a wider cell (where the site was the same) by 0.010 eV (0.5%), and more held layers by 0.02 eV (0.8%), where the percentages are of those energies' mean size.", "method": "Plane-wave PAW DFT in our DFT code. rev-vdW-DF2 made the structures and vibrations, from starts that learned potentials proposed, and r²SCAN+rVV10, optB88-vdW and RPBE are single points on those structures. optB88-vdW is close kin to rev-vdW-DF2, so their agreement shows little, and RPBE has no dispersion, so it binds large fragments too weakly. A star marks what is adsorbed. Each fragment is alone in its cell on a clean face, where a film that grows is crowded and rough. Energies are electronic, with no zero-point energy unless they say so. The slab is W64, with its lowest 32 atoms held, in a cell of 1.14 nm² by 22.5 Å, with a dipole correction. Its k-mesh is 3×3 for structures and 3×3 for energies, which are extrapolated from a Gaussian smearing of 0.2 eV. Each energy had a search for lower electronic states. rev-vdW-DF2's also tested for a magnet, and the other methods have spin only where it found one. Wavenumbers are with the slab held still, so by the reduced mass the stretch of a bond to one of its atoms is too low, by up to about half where that atom is much the lighter. Reactants and products are each at their lowest found, and apart, from runs that aren't among those timed here. Atoms count as bonded within 1.22 times the sum of their covalent radii plus 0.1 Å, and hollows of different stacking aren't told apart.", "search": "The learned potential PET-MAD began 18 scans and 40 guesses with the bonds half made, and refined the lowest, which it also tried at 24 other places. Another learned potential climbed from 32 copies of the lowest tops. DFT tried 3 of the lowest paths, and a lower one may exist. Moves between sites and conformers are taken to be faster than the step. One calculator jumped between all these structures, which is the likely cause of any warning on its trajectory's energy.", "known_errors": ["Against 15 barriers of small molecules on Ru, Rh, Ir and NiAl, derived from measurements (three are those of functionals that match molecular beams, one of them RPBE), the mean absolute error was 0.41 eV (46% of the mean size) in rev-vdW-DF2, 0.50 (55%) in r²SCAN+rVV10, 0.35 (39%) in optB88-vdW and 0.16 (18%) in RPBE. On average rev-vdW-DF2 put the 7 from the gas 0.56 eV (77%) too low, the 5 splittings on the surface 0.29 eV (31%) too low and the 3 recombinations 0.28 eV (22%) too high. In rev-vdW-DF2, 29 differences between them of over 0.2 eV (0.87 on average) were 58% off, and 86% had the right sign. So rev-vdW-DF2 missed our pass mark (0.2 eV and 25%, with differences under 50% off and 85% right in sign). RPBE met it. Trends between faces are barely tested. No measured case had a halogen, a precursor or a large ligand, or was on Mo or a silicide.", "A random 162 steps were searched again on PET-MAD alone, about three times as hard and from another seed. In rev-vdW-DF2 its top was over 0.1 eV lower (about 14% of a typical barrier) in 24, and that much higher in 11. Only 10 of the lower ones were converged saddles that lead to the products, and those were at most 0.5 eV lower.", "As a test of the program alone, VASP made r²SCAN+rVV10 single points on the same structures for 1099 steps of smaller fragments without spin. Its barriers differed from our DFT code's by a mean 0.004 eV (0.6% of their mean size), and by at most 0.03."], "outcome": "The top is a saddle that was converged on DFT's forces, with a negative curvature along its mode. DFT relaxations from its two sides gave the structures before and after it. Those could stop at 0.05 eV/Å, so either may be a shelf and no true minimum.", "top_above_the_reactants_eV": {"rev-vdW-DF2": 0.18, "r²SCAN+rVV10": 0.18, "optB88-vdW": 0.21, "RPBE": 0.21, "range": "0.03 eV, 15% of their mean size (0.03 eV without RPBE)"}, "reaction_energy_eV": {"rev-vdW-DF2": -0.81, "r²SCAN+rVV10": -0.95, "optB88-vdW": -0.75, "RPBE": -0.73, "range": "0.22 eV, 27% of their mean size (0.20 eV without RPBE)", "signs": "agree"}, "rates": {"about": "By transition-state theory, at kT/h over the highest in free energy of the top and the two sides, with no tunnelling, diffusion or count of equivalent paths. Where two fragments meet, a constant is per site, and is to be multiplied by both coverages. The adsorbate's atoms vibrate harmonically on a rigid slab, with imaginary modes and those under 50 cm⁻¹ raised to that, which understates the entropy of what is loosely bound.", "°C": [200, 300, 400], "forward": {"rev-vdW-DF2_zero_point_change_to_the_top_eV": -0.11, "rev-vdW-DF2_prefactor_over_the_top_at_300_°C_per_s": "6.7e+12", "log10_rate_constant_per_s": {"rev-vdW-DF2": [12.0, 12.2, 12.3], "r²SCAN+rVV10": [12.0, 12.2, 12.3], "optB88-vdW": [11.7, 11.9, 12.1], "RPBE": [11.7, 11.9, 12.1], "range": [0.3, 0.3, 0.2], "range_without_RPBE": [0.3, 0.3, 0.2]}}, "backward": {"rev-vdW-DF2_zero_point_change_to_the_top_eV": 0.02, "rev-vdW-DF2_prefactor_over_the_top_at_300_°C_per_s": "1.2e+13", "log10_rate_constant_per_s": {"rev-vdW-DF2": [2.3, 4.2, 5.6], "r²SCAN+rVV10": [0.8, 2.9, 4.5], "optB88-vdW": [2.6, 4.5, 5.8], "RPBE": [2.9, 4.7, 6.0], "range": [2.1, 1.8, 1.5], "range_without_RPBE": [1.8, 1.6, 1.3]}}}, "in_rev-vdW-DF2": {"apart": {"CH3CH*": "C to 3 W; H to 1 W (×2); C to 1 W", "CH2CH*": "C to 3 W; C to 2 W; H to 1 W", "H*": "H to 3 W"}, "along_the_path": {"before": {"eV_against_the_top_on_the_structures_mesh": -0.18, "parting_C3–H6_Å": 1.18, "bonded": "C to 3 W; H to 1 W (×2); C to 1 W"}, "top": {"eV_against_the_top_on_the_structures_mesh": 0.0, "parting_C3–H6_Å": 1.54, "bonded": "C to 3 W; H to 1 W (×2); C to 1 W"}, "after": {"eV_against_the_top_on_the_structures_mesh": -0.91, "parting_C3–H6_Å": 2.87, "bonded": "C to 3 W; C to 2 W; H to 1 W; H to 3 W"}}, "at_the_top": {"bonds_to_the_slab_Å": {"C1–W(s)": [2.17, 2.24, 2.27], "H2–W(s)": [2.01], "C3–W(s)": [2.36], "H6–W(s)": [1.82]}, "own_bonds_Å": {"C1–H2": 1.17, "C1–C3": 1.47, "C3–H4": 1.1, "C3–H5": 1.1}, "bader_charge_e": -0.94, "bader_charges_e": {"C1": -0.72, "H2": -0.03, "C3": -0.13, "H4": 0.04, "H5": 0.05, "H6": -0.16}, "work_function_eV": {"clean": 5.02, "with_it": 4.63}, "d_band_centre_of_the_bonded_atoms_when_clean_eV": 0.0, "largest_move_of_a_slab_atom_Å": 0.11, "wavenumbers_cm-1": "932i 165 258 351 403 421 485 721 884 1035 1073 1124 1265 1411 1741 2260 2959 3027", "structure_Å": "C1 0.00 0.00 1.51; H2 -0.88 0.63 1.95; C3 0.13 -1.21 2.33; H4 1.13 -1.43 2.72; H5 -0.66 -1.39 3.08; H6 0.08 -2.57 1.63; W(s) -0.46 -1.73 0.11; W(s) -1.43 0.89 0.03; W(s) 1.38 0.84 0.06"}}, "run_times": ["a search for a fragment's poses with the learned potential PET-MAD (70 atoms): 210 s on 16 vCPUs (Intel Xeon).", "a search for a step's saddles with the learned potential PET-MAD (70 atoms): 280 s on 16 vCPUs (AMD EPYC).", "rev-vdW-DF2 search for a saddle and its ends in our DFT code, with the learned potential PET-MAD choosing the steps (70 atoms): 3,743 s on 16 vCPUs (Intel Xeon).", "rev-vdW-DF2 relaxation of a slab in our DFT code (64 atoms): 78 s on 16 vCPUs (Intel Xeon).", "rev-vdW-DF2 single point on a slab in our DFT code, with a search for lower electronic states, 3 runs (64 to 70 atoms): 35 to 582 s each on 16 vCPUs (AMD EPYC, Intel Xeon).", "r²SCAN+rVV10 single point on a slab in our DFT code, with a search for lower electronic states, 2 runs (64 to 70 atoms): 162 to 196 s each on 16 vCPUs (AMD EPYC, Intel Xeon).", "optB88-vdW single point on a slab in our DFT code, with a search for lower electronic states, 2 runs (64 to 70 atoms): 75 to 138 s each on 16 vCPUs (AMD EPYC, Intel Xeon).", "RPBE single point on a slab in our DFT code, with a search for lower electronic states, 2 runs (64 to 70 atoms): 36 to 141 s each on 16 vCPUs (AMD EPYC, Intel Xeon).", "searches for saddles and their ends with a learned potential, and not DFT (70 atoms): 14 s on one shared H100.", "rev-vdW-DF2 force constants of an adsorbate by finite differences in our DFT code (70 atoms): 1,096 s on 16 vCPUs (AMD EPYC)."]}